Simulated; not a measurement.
{"formula": "Y2MgPtO6", "space_group": "P2_1/c", "property": "band gap", "method": {"name": "HSE06, without phonons or spin–orbit coupling, but for the values that name the coupling", "program": "dft", "known_error": "We have no test on such crystals, and in our tests on nine compounds of Pd, Pt or Ir without moments, none an oxide, fluoride or chloride, HSE06 missed the measured gap by 0.3 eV on average, either way."}, "notes": ["If this gap lies between the filled and the empty d levels of Pt, excitations within that shell can absorb light far below it.", "The change that spin–orbit coupling makes to the gap is from HSE06 made self-consistent with it.", "Coordinates of k are in the reciprocal axes of the conventional cell."], "structure": {"cell": {"a": 5.308, "b": 5.665, "c": 9.271, "beta": 124.46}, "sites": [["Y", "4e", 0.271, 0.0727, 0.7496], ["Mg", "2a", 0, 0, 0], ["Pt", "2d", 0.5, 0, 0.5], ["O", "4e", 0.1326, 0.0463, 0.2525], ["O", "4e", 0.2491, 0.6936, 0.0591], ["O", "4e", 0.3749, 0.1969, 0.06]], "relaxed_in": "r²SCAN", "starting_structure": "a guess, made by putting other elements into another crystal's structure, and relaxing or resizing it with learned potentials"}, "values": {"band_gap_eV": 3.96, "gap_type": "direct", "valence_top_at": "zone-boundary point k = (0.5, 0.5, −0.5)", "conduction_bottom_at": "zone-boundary point k = (0.5, 0.5, −0.5)", "least_direct_gap_eV": 3.96, "band_gap_with_spin_orbit_eV": 3.89, "least_direct_gap_with_spin_orbit_eV": 3.89}, "ground_state": {"method": "r²SCAN", "program": "dft", "energy_above_hull_meV_per_atom": 20, "band_gap_eV": 2.65, "band_gap_with_spin_orbit_eV": 2.56, "magnetic_order": "none"}, "run_times": {"this_property": ["HSE06 single point with band energies (20 atoms, 54 k-points, bands at 6 k-points): 47 s on 16 vCPUs (AMD EPYC).", "HSE06 single point (20 atoms, 24 k-points): 14 s on 16 vCPUs (AMD EPYC).", "HSE06+SOC single point (20 atoms, 24 k-points): 83 s on 16 vCPUs (AMD EPYC).", "Together these used 38 vCPU-minutes."]}}